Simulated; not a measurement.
{"formula": "Rb2TiO3", "space_group": "Cmce", "property": "effective masses", "method": {"name": "r²SCAN without spin–orbit coupling or phonons, as the bare bands' conductivity masses, averaged over each edge's carriers at 300 K", "program": "The DFT code and BoltzTraP2 26.3.1", "known_error": "We have no test on bands as narrow as its holes', whose masses depend strongly on the functional, and whose real carriers often hop as small polarons, while in our tests the electrons' masses of 12 semiconductors were 8% off HSE06's."}, "notes": ["A carrier's mass is the harmonic mean over directions.", "The distance to the next band is the least at one k-point, among the states within 0.1 eV of the edge.", "A density-of-states mass gives the effective density of states at 300 K, and can lie under the conductivity mass where a band isn't parabolic.", "Values are capped at 50 mₑ. A heavier mass is only rough, and the interpolation's noise can make it far too light.", "Coordinates of k are in the reciprocal axes of the conventional cell.", "The remaining notes are on the crystal's structure and ground state.", "A real form can lie above another if it is made at high pressure or temperature. DFT can also misrank two forms, as r²SCAN puts rutile above anatase, and hcp Co above bcc.", "In a wide-gap oxide of Ti, V, Nb, Ta, Mo or W, the gap in r²SCAN is typically 0 to 15% below the measured edge of absorption, by our tests."], "values": {"electron_mass_mₑ": 2.6, "electron_masses_by_direction_mₑ": {"along a": 1.0, "along c": 6.4, "along b": 39}, "electron_density_of_states_mass_mₑ": 4.2, "effective_density_of_conduction_states_at_300_K_per_cm3": 2.1e+20, "conduction_bottom_at": "Γ", "distance_to_the_next_conduction_band_eV": 0.0, "hole_mass_mₑ": 38, "hole_masses_by_direction_mₑ": {"along b": 24, "along c": 42, "along a": "over 50"}, "hole_density_of_states_mass_mₑ": 25, "effective_density_of_valence_states_at_300_K_per_cm3": 3.1e+21, "valence_top_at": "near k = (0.27, 1, 0)", "distance_to_the_next_valence_band_eV": 0.0}, "structure": {"cell": {"a": 6.008, "b": 11.936, "c": 13.338}, "sites": [["Rb", "8f", 0, 0.0578, 0.1368], ["Rb", "8f", 0, 0.131, 0.5738], ["Ti", "8f", 0, 0.2456, 0.33], ["O", "8e", 0.25, 0.2775, 0.25], ["O", "8f", 0, 0.1018, 0.362], ["O", "8f", 0, 0.1684, 0.9378]], "relaxed_in": "r²SCAN", "starting_structure": "a calculated one from the Materials Project"}, "ground_state": {"method": "r²SCAN", "program": "dft", "energy_above_hull_meV_per_atom": 6, "magnetic_order": "none"}, "notes_on_the_results": {"notes": ["Holes, whose edge lies at a point near k = (0.27, 1, 0): 23.7 mₑ along b, 42.3 along c and 78 along a, with a harmonic mean of 38.2. Their density-of-states mass, with all bands and valleys, is 24.7 mₑ. At the edge's own wavevector, the next band lies 0.04 eV lower. Among the states within 0.1 eV of the edge, that vertical distance falls to zero.", "The remaining notes are on the crystal's structure and ground state.", "The crystal lies 6 meV per atom above another structure of this formula, one built by analogy with a form of K₂TiO₃, in space group Cmcm."]}, "run_times": {"this_property": ["r²SCAN single point with band energies, 5 runs (24 atoms, 24 k-points): from 10 s (bands at 32 k-points) to 39 s (bands at 320 k-points) on 16 vCPUs (AMD EPYC), summing to 1.9 min.", "r²SCAN single point with band energies (24 atoms, 24 k-points, bands at 1 k-point): 16 s on 4 vCPUs (AMD EPYC).", "BoltzTraP2, band interpolation and Boltzmann transport (24 atoms, 11 bands, 212 irreducible k-points): 5 s on 4 vCPUs (Intel Xeon).", "Together these used 33 vCPU-minutes."]}}